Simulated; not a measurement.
{"formula": "Fe2IrPd", "space_group": "P4/mmm", "property": "Mössbauer parameters", "of": {"nucleus": "193Ir"}, "method": {"name": "r²SCAN", "program": "dft", "known_error": "These runs use the DFT code's usual PAW data, as the ground state did."}, "notes": ["The hyperfine field rests on the calculated magnetic order, leaves out its orbital and dipolar parts, which can be as large, and isn't given as a value. It has hardly been tested at this nucleus, and may be several times off.", "Spin–orbit coupling is left out, which can move the gradients at and beside Ir. In our tests it moved some heavy elements' by next to nothing, and Bi's in Bi₂Se₃ by over half.", "The gradients are those of the magnetic state, whose order, uneven filling of the orbitals or slight distortion can give a site a gradient or an asymmetry that the structure's symmetry forbids.", "The remaining notes are on the crystal's structure and ground state.", "r²SCAN puts the magnetic metals Cr, Fe and Co too low in energy beside many of their compounds, so one that has been made can seem unstable, most of all where that element is among its competing phases.", "r²SCAN can give a metal moments that are too large, or that the real one lacks, and can choose the wrong order."], "values": {"sites": {"Ir": {"isomer_shift_mm_per_s": 0.64, "quadrupole_splitting_mm_per_s": 0.69, "Vzz_1e21_V_per_m2": 4.46, "asymmetry": 0, "Vzz_axis": "along c", "contact_hyperfine_field_T": null}}}, "structure": {"cell": {"a": 2.793, "c": 6.956}, "sites": [["Fe", "2g", 0, 0, 0.2414], ["Ir", "1c", 0.5, 0.5, 0], ["Pd", "1d", 0.5, 0.5, 0.5]], "relaxed_in": "r²SCAN", "starting_structure": "a calculated one from the Alexandria database"}, "ground_state": {"method": "r²SCAN", "program": "dft", "energy_above_hull_meV_per_atom": 13, "magnetic_order": "antiferromagnetic"}, "notes_on_the_results": {"notes": ["The parameters are for atoms at rest. Velocities are for the γ ray of 73 keV. The splitting has the sign of eQVzz, for the ground level's tabulated quadrupole moment Q of +751 mb (Stone, IAEA, INDC(NDS)-0833, 2021).", "At Ir the calculation gives a contact hyperfine field of zero.", "By Löwdin's projections in the DFT code, Ir's d orbitals hold 8.10 electrons, and dxy + dx²−y² − (dxz + dyz)/2 − dz² is −0.12, with z along the axis of Vzz. These counts move charge from anions to cations, so they compare only between sites with like neighbours, and to about 0.03 electron. A positive imbalance makes Vzz more positive, but uneven p orbitals, which aren't counted, often outweigh it.", "The isomer shift is against Ir metal, from the density at the nucleus by a straight line that is fitted to the measured shifts of 7 sites. So few sites make the known error itself unsure, and five of them are complex ions, which we calculated in salts of our own choice."]}, "run_times": {"this_property": ["r²SCAN single point with electric field gradients (8 atoms, 3,600 k-points, spin-polarised): 44 s on 16 vCPUs (Intel Xeon).", "r²SCAN single point with electric field gradients on a coarser k-mesh as a check (8 atoms, 1,690 k-points, spin-polarised): 66 s on 4 vCPUs (Intel Xeon).", "r²SCAN single point (8 atoms, 810 k-points, spin-polarised): 45 s on 4 vCPUs (AMD EPYC).", "Together these used 19 vCPU-minutes."]}}